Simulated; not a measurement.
{"title": "The residual resistivity of Ta (bcc) with I on sites of Ta, 3.0 for each 100 of all its sites", "composition, at.%": {"Ta": 97.0, "I": 3.0}, "the perfect crystal": "Ta (bcc), Im-3m (229)", "series": ["The residual resistivity of Ta (bcc) with I on sites of Ta", "The residual resistivity of Ta (bcc) with defects, about 3 for each 100 of all the crystal's sites", "The residual resistivity of metals with I on sites of the host, about 3 for each 100 of all the crystal's sites"], "method": "The Kubo–Greenwood formula, summed by our own script on the levels and velocities of plane-wave PAW DFT in VASP 6.6.1, in r²SCAN, PBEsol and LDA, all on structures that PBEsol relaxed at 400 eV on 2×2×2 k-points. Each method has one self-consistent run on each cell, on 8 other inequivalent k-points, at 400 eV, with a Gaussian smearing of 0.1 eV and the PBE PAW datasets I and Ta. The runs have no spin, and no moments were tried. A periodic cell conducts perfectly by itself, so each one's conductivity, as a mean over directions, was summed with an added scattering rate η of 0.1 to 0.5 eV (a Lorentzian's half width), and fitted to 1/(ρ + aη) + cη. The result is the cells' mean ρ, and the extrapolation is our own. The atoms are at rest, so it leaves out phonons, as well as grain boundaries, surfaces, spin–orbit coupling and localisation beyond the cell.", "structures found by": "Three supercells of different shapes each had 200 Ta sites. In each, 6 random Ta atoms were replaced by I. Each cell was shaken and relaxed on the learned potential PET-MAD, and PBEsol then relaxed its atoms and its cell. The disorder is frozen in, and wasn't annealed. We didn't calculate whether the crystal would hold so much, or would hold it in this form, so a real film may instead have other defects, clusters or a second phase.", "our tests": "We compared about 680 of our results with about 3 defects for each 100 sites, in PBEsol, with the dilute limit by another method and program, which they needn't match exactly. In hosts with ample carriers, about 530 defects with no spin gave a median of 0.99 times that limit, with four fifths between 0.78 and 1.22 times, and all between 0.3 and 2.5. Another 70 weak scatterers, whose limit is under 5 µΩ·cm, gave 0.8 to 2.3 times, and 34 that were run with spin 0.2 to 1.9. In semimetals and other hosts with few carriers, 46 gave 0.1 to 3.3 times. That leaves out the cases that we call unresolved and ten whose guests lay in another place, and no larger amount was compared. The functionals share these errors, so their spread is no bound on them.", "lab check": "This method narrowly passed its lab check on crystals. r²SCAN (or PBEsol, for three with moments) was off by a factor of 1.32 on average, where our limit for passing is 1.35, against the measured residual resistivities of 21 crystals with 2 to 26% of vacancies or solutes. It gave 0.6 to 1.3 times the measured value, but 3.5 times for one nitride whose perfect crystal is unstable. It put in the right order all ten pairs that differ only in amount, and whose measured values differ by over 20%. None had interstitials or exchanged atoms, and none was of NiAl, TiN, Ru, Mo, Rh or Ir.", "results": {"r²SCAN": {"the residual resistivity, in µΩ·cm": 22.0, "the same from each cell alone, µΩ·cm": [22.9, 23.4, 19.8], "the same from η of 0.2 to 0.6 eV, µΩ·cm": 22.7, "the same for the perfect crystal, which should give zero, µΩ·cm": 0.0, "states at the Fermi level, per eV and atom": 1.1, "the perfect crystal's states there": 1.2}, "PBEsol": {"the residual resistivity, in µΩ·cm": 21.0, "the same from each cell alone, µΩ·cm": [22.3, 21.7, 19.0], "the same from η of 0.2 to 0.6 eV, µΩ·cm": 21.6, "the same for the perfect crystal, which should give zero, µΩ·cm": 0.0, "states at the Fermi level, per eV and atom": 1.2, "the perfect crystal's states there": 1.3}, "LDA": {"the residual resistivity, in µΩ·cm": 20.8, "the same from each cell alone, µΩ·cm": [22.4, 21.1, 18.8], "the same from η of 0.2 to 0.6 eV, µΩ·cm": 21.4, "the same for the perfect crystal, which should give zero, µΩ·cm": 0.0, "states at the Fermi level, per eV and atom": 1.2, "the perfect crystal's states there": 1.3}}, "the methods' range, as % of their mean": 6, "the resistivity over the number of defects for each 100 of all the sites, µΩ·cm": {"r²SCAN": 7.3, "PBEsol": 7.0, "LDA": 6.9}, "each element's rough share of the states at the Fermi level within the atoms' spheres, in r²SCAN, %": {"Ta": 99, "I": 1}, "the relaxed cells, in PBEsol": {"density, g/cm³": 16.9, "the perfect crystal's density, g/cm³": 17.1, "swelling over the perfect crystal with as many sites, % by volume (unsure by 0.5 points or more)": 0.8, "the largest principal strain of any cell against the perfect crystal, at equal volumes, % (unsure by up to 2 points)": 0.3, "rms move of the atoms from their sites, Å": 0.05, "shortest and typical distance from an atom of the first element to the nearest of the second, Å": {"I–I": [3.31, 4.83], "I–Ta": [2.74, 2.84], "Ta–Ta": [2.74, 2.8]}}, "the first cell": {"vectors, Å": [[-3.283, -6.557, -13.118], [3.267, -13.127, 6.569], [-14.776, -1.658, 4.929]], "atoms, Å": [["I", -8.2, -11.48, -4.92], ["I", -9.87, -16.41, 0.04], ["I", -4.92, -11.48, 1.64], ["I", -13.19, -6.62, 3.27], ["I", -10.0, -3.44, 3.44], ["I", -8.07, -1.51, 1.52], ["Ta", -9.88, -19.6, -3.24], ["Ta", -8.21, -18.02, -4.91], ["Ta", -6.58, -16.4, -6.56], ["Ta", -6.52, -19.66, -3.22], ["Ta", -4.92, -18.04, -4.91], ["Ta", -3.28, -16.41, -6.54], ["Ta", -1.66, -14.76, -8.18], ["Ta", -1.65, -18.05, -4.92], ["Ta", -14.79, -14.78, -4.9], ["Ta", -13.14, -13.15, -6.53], ["Ta", -14.79, -18.06, -1.62], ["Ta", -13.16, -16.41, -3.27], ["Ta", -11.5, -14.78, -4.9], ["Ta", -9.88, -13.18, -6.57], ["Ta", -8.2, -11.49, -8.21], ["Ta", -6.56, -9.84, -9.83], ["Ta", -4.93, -8.2, -11.46], ["Ta", -13.17, -19.69, 0.04], ["Ta", -11.55, -18.08, -1.65], ["Ta", -9.86, -16.41, -3.3], ["Ta", -8.22, -14.79, -4.91], ["Ta", -6.53, -13.17, -6.6], ["Ta", -4.93, -11.48, -8.19], ["Ta", -3.29, -9.84, -9.83], ["Ta", -8.17, -18.09, -1.65], ["Ta", -6.58, -16.41, -3.27], ["Ta", -4.94, -14.78, -4.91], ["Ta", -3.29, -13.13, -6.55], ["Ta", -1.64, -11.48, -8.17], ["Ta", -4.92, -18.04, -1.62], ["Ta", -3.29, -16.4, -3.28], ["Ta", -1.66, -14.76, -4.91], ["Ta", -0.02, -16.41, -3.27], ["Ta", -16.43, -9.86, -6.53], ["Ta", -14.82, -8.14, -8.15], ["Ta", -14.78, -11.5, -4.9], ["Ta", -13.14, -9.85, -6.5], ["Ta", -11.49, -8.18, -8.14], ["Ta", -14.79, -14.78, -1.62], ["Ta", -13.17, -13.13, -3.27], ["Ta", -11.53, -11.5, -4.91], ["Ta", -9.9, -9.81, -6.6], ["Ta", -8.2, -8.2, -8.19], ["Ta", -6.56, -6.57, -9.84], ["Ta", -13.18, -16.42, 0.01], ["Ta", -11.55, -14.75, -1.65], ["Ta", -9.91, -13.17, -3.22], ["Ta", -6.51, -9.8, -6.6], ["Ta", -4.91, -8.19, -8.2], ["Ta", -3.29, -6.57, -9.83], ["Ta", -11.56, -18.11, 1.71], ["Ta", -8.2, -14.74, -1.67], ["Ta", -6.53, -13.15, -3.25], ["Ta", -4.9, -11.49, -4.91], ["Ta", -3.28, -9.84, -6.54], ["Ta", -16.41, -9.86, -3.26], ["Ta", -8.18, -18.09, 1.7], ["Ta", -6.55, -16.41, 0.01], ["Ta", -4.92, -14.78, -1.63], ["Ta", -3.29, -13.13, -3.27], ["Ta", -1.64, -11.49, -4.91], ["Ta", -3.3, -16.41, 0.0], ["Ta", -1.64, -14.78, -1.65], ["Ta", -0.01, -13.12, -3.27], ["Ta", -0.01, -16.41, 0.01], ["Ta", -14.79, -8.21, -4.9], ["Ta", -13.14, -6.6, -6.54], ["Ta", -14.78, -11.5, -1.63], ["Ta", -13.14, -9.86, -3.26], ["Ta", -11.5, -8.21, -4.91], ["Ta", -9.84, -6.56, -6.55], ["Ta", -13.15, -13.14, 0.01], ["Ta", -11.51, -11.49, -1.63], ["Ta", -9.91, -9.82, -3.24], ["Ta", -8.2, -8.19, -4.92], ["Ta", -6.56, -6.57, -6.55], ["Ta", -4.93, -4.92, -8.19], ["Ta", -13.15, -16.42, 3.3], ["Ta", -11.56, -14.73, 1.7], ["Ta", -9.87, -13.1, 0.02], ["Ta", -8.22, -11.49, -1.59], ["Ta", -6.53, -9.81, -3.22], ["Ta", -4.92, -8.2, -4.92], ["Ta", -3.28, -6.56, -6.56], ["Ta", -9.87, -16.41, 3.32], ["Ta", -8.17, -14.73, 1.69], ["Ta", -6.63, -13.16, -0.03], ["Ta", -4.93, -11.49, -1.66], ["Ta", -3.29, -9.85, -3.27], ["Ta", -1.67, -8.22, -4.93], ["Ta", -6.58, -16.41, 3.29], ["Ta", -4.94, -14.79, 1.64], ["Ta", -3.24, -13.17, -0.04], ["Ta", -1.65, -11.49, -1.64], ["Ta", -0.01, -9.85, -3.28], ["Ta", -1.65, -14.78, 1.65], ["Ta", -0.01, -13.13, 0.01], ["Ta", 1.61, -14.75, 1.64], ["Ta", -16.43, -6.59, -3.26], ["Ta", -14.77, -8.22, -1.63], ["Ta", -13.14, -6.57, -3.28], ["Ta", -13.14, -9.87, 0.02], ["Ta", -11.51, -8.21, -1.61], ["Ta", -9.83, -6.59, -3.27], ["Ta", -8.21, -4.93, -4.92], ["Ta", -13.16, -13.13, 3.31], ["Ta", -11.51, -11.5, 1.66], ["Ta", -9.85, -9.86, 0.0], ["Ta", -8.23, -8.2, -1.64], ["Ta", -6.57, -6.56, -3.29], ["Ta", -4.93, -4.92, -4.92], ["Ta", -11.51, -14.78, 4.93], ["Ta", -9.86, -13.14, 3.29], ["Ta", -8.25, -11.49, 1.66], ["Ta", -6.62, -9.8, -0.03], ["Ta", -4.92, -8.19, -1.62], ["Ta", -3.3, -6.56, -3.28], ["Ta", -1.64, -4.91, -4.92], ["Ta", -9.87, -16.41, 6.58], ["Ta", -8.23, -14.78, 4.95], ["Ta", -6.6, -13.16, 3.34], ["Ta", -3.24, -9.8, -0.04], ["Ta", -1.64, -8.2, -1.65], ["Ta", -4.93, -14.77, 4.9], ["Ta", -3.26, -13.18, 3.32], ["Ta", -1.62, -11.49, 1.64], ["Ta", 0.0, -9.85, 0.0], ["Ta", -1.64, -14.79, 4.93], ["Ta", -0.01, -13.14, 3.28], ["Ta", -13.13, -13.15, 6.59], ["Ta", -14.78, -4.93, -1.63], ["Ta", -14.84, -8.28, 1.59], ["Ta", -13.15, -6.59, -0.03], ["Ta", -11.5, -4.93, -1.66], ["Ta", -13.15, -9.9, 3.29], ["Ta", -11.46, -8.26, 1.61], ["Ta", -9.85, -6.57, 0.0], ["Ta", -8.2, -4.93, -1.63], ["Ta", -6.56, -3.29, -3.28], ["Ta", -11.51, -11.51, 4.94], ["Ta", -9.87, -9.86, 3.3], ["Ta", -8.22, -8.21, 1.66], ["Ta", -6.56, -6.58, 0.0], ["Ta", -4.93, -4.94, -1.66], ["Ta", -3.28, -3.28, -3.28], ["Ta", -11.5, -14.79, 8.23], ["Ta", -9.88, -13.12, 6.57], ["Ta", -8.24, -11.48, 4.92], ["Ta", -6.62, -9.81, 3.33], ["Ta", -4.93, -8.18, 1.65], ["Ta", -3.29, -6.57, 0.01], ["Ta", -1.68, -4.92, -1.63], ["Ta", -8.29, -14.75, 8.21], ["Ta", -6.64, -13.09, 6.53], ["Ta", -4.94, -11.49, 4.94], ["Ta", -3.25, -9.8, 3.32], ["Ta", -1.66, -8.22, 1.66], ["Ta", -0.06, -6.62, 0.06], ["Ta", -3.21, -13.05, 6.48], ["Ta", -1.62, -11.46, 4.9], ["Ta", -0.01, -9.84, 3.29], ["Ta", 0.0, -13.12, 6.57], ["Ta", 1.63, -11.49, 4.93], ["Ta", -14.83, -4.89, 1.6], ["Ta", -11.49, -4.92, 1.51], ["Ta", -9.85, -3.29, -0.07], ["Ta", -13.14, -9.87, 6.57], ["Ta", -11.47, -8.26, 4.97], ["Ta", -9.85, -6.59, 3.29], ["Ta", -8.19, -5.0, 1.64], ["Ta", -6.52, -3.35, -0.03], ["Ta", -11.51, -11.51, 8.23], ["Ta", -9.86, -9.87, 6.6], ["Ta", -8.24, -8.22, 4.94], ["Ta", -6.57, -6.57, 3.29], ["Ta", -4.93, -4.92, 1.64], ["Ta", -3.28, -3.28, -0.01], ["Ta", -1.65, -1.64, -1.65], ["Ta", -9.88, -13.14, 9.86], ["Ta", -8.23, -11.5, 8.21], ["Ta", -6.58, -9.85, 6.56], ["Ta", -4.94, -8.21, 4.92], ["Ta", -3.29, -6.56, 3.29], ["Ta", -1.65, -4.92, 1.64], ["Ta", -0.05, -3.25, 0.04], ["Ta", -1.62, -8.2, 4.93], ["Ta", -0.01, -6.57, 3.28], ["Ta", -13.16, -3.29, 3.3], ["Ta", -13.18, -6.61, 6.63], ["Ta", -11.56, -4.99, 5.08], ["Ta", -8.15, -4.98, 4.98], ["Ta", -6.48, -3.31, 3.31], ["Ta", -4.88, -1.64, 1.63], ["Ta", -3.28, -6.56, -13.11]]}, "run_times": ["relaxations with the learned potential PET-MAD, and not DFT, 4 runs (200 atoms): 18 to 104 s each on 4 vCPUs (AMD EPYC, Intel Xeon).", "PBEsol relaxation, in VASP, 8 runs (200 atoms): 259 to 3,434 s each on 32 vCPUs (AMD EPYC, Intel Xeon).", "r²SCAN single point with optical matrix elements, in VASP, 6 runs (200 atoms): 2,751 to 6,204 s each on 32 vCPUs (AMD EPYC, Intel Xeon).", "PBEsol single point with optical matrix elements, in VASP, 6 runs (200 atoms): 925 to 12,847 s each on 32 vCPUs (AMD EPYC, Intel Xeon).", "LDA single point with optical matrix elements, in VASP, 6 runs (200 atoms): 1,363 to 3,235 s each on 32 vCPUs (AMD EPYC, Intel Xeon)."]}